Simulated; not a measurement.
{"step": "O2* → 2 O*", "covered_by": "cod*, 2 in the cell, or 1.3 a nm²", "abbreviations": {"cod": "1,5-cyclooctadiene, C8H12"}, "face": "Ru(0001)", "about": "Part of a network of reactions for the thermal atomic layer deposition of Ru on itself. The slab was cut from the crystal at rev-vdW-DF2's lattice (a = 2.711, c = 4.276 Å), and is 6.4 Å thick, with its lowest 50% of atoms held. In rev-vdW-DF2's tests of this slab with Cl, CO and an adatom, a finer k-mesh than the energies' moved an energy of adsorption by up to 0.01 eV (0.5%), a wider cell (where the site was the same) by 0.01 eV (0.6%), and more held layers by 0.07 eV (3.3%), where the percentages are of those energies' mean size.", "method": "Plane-wave PAW DFT in our DFT code. rev-vdW-DF2 made the structures and vibrations, from starts that learned potentials proposed, and r²SCAN+rVV10, optB88-vdW and RPBE are single points on those structures. optB88-vdW is close kin to rev-vdW-DF2, so their agreement shows little. RPBE has no dispersion, so it binds large fragments too weakly, to the slab and to each other. A star marks what is adsorbed. Energies are electronic, with no zero-point energy unless they say so. PET-MAD ran with D3 dispersion. The slab is Ru100, with its lowest 50 atoms held, in a cell of 1.59 nm² by 25 Å, with a dipole correction. Its k-mesh is 2×2 shifted for structures and 3×3 shifted for energies, which are extrapolated from a Gaussian smearing of 0.2 eV. Each energy had a search for lower electronic states. rev-vdW-DF2's also tested for a magnet, and the other methods have spin only where it found one. In a bond or a structure the slab's atoms are marked (s) and the layer's (l), and z is from the slab's highest atom under the layer alone. Atoms count as bonded within 1.22 times the sum of their covalent radii plus 0.1 Å, and hollows of different stacking aren't told apart. Wavenumbers are with the slab held still, so by the reduced mass the stretch of a bond to one of its atoms is too low, by up to about half where that atom is much the lighter. The layer is held still too, so the stretch of a heavy atom's bond to one of its light atoms can be several times too low. The layer's copies are spectators, and whatever the equation names is added to them. Every structure has that same count, which stay whole on the slab but are arranged anew, and its energy is taken against the layer alone, as its own search arranged it, which needn't be the lowest way. What is added can squeeze the spectators into the rest of a small cell, which can cost more than on a wide face at this coverage. Only a metal atom that is added, bare or in a complex, may bond to spectators, and not if one of its ligands is their like. Any other bond to one counts as another species, and so as another step. Whether such a layer would form, or last at a process's temperature, isn't tested here. Each reactant and product is at its lowest found, in a cell of its own with the whole layer. But O2* was sought by landing the free molecule, so a lower form may lie behind a barrier. A path may pass through such a form, and the values still count from the given one.", "the_layer_alone_in_rev-vdW-DF2": {"copies_by_their_bonds": {"C to 2 Ru (×4); H to 1 Ru (×4)": 1, "C to 1 Ru (×4); H to 1 Ru (×2)": 1}}, "search": "The learned potential PET-MAD began 18 scans and 40 guesses with the bonds half made, tried tops in 112 further arrangements of the spectators, and refined the lowest. DFT tried 4 of its lowest paths, and a lower one may exist. Moves between sites, of the spectators too, are taken to be faster than the step.", "known_errors": ["Against 15 barriers of small molecules on Ru, Rh, Ir and NiAl, derived from measurements (three are those of functionals that match molecular beams, one of them RPBE), the mean absolute error was 0.41 eV (46% of the mean size) in rev-vdW-DF2, 0.50 (55%) in r²SCAN+rVV10, 0.35 (39%) in optB88-vdW and 0.16 (18%) in RPBE. On average rev-vdW-DF2 put the 7 from the gas 0.56 eV (77%) too low, the 5 splittings on the surface 0.29 eV (31%) too low and the 3 recombinations 0.28 eV (22%) too high. In rev-vdW-DF2, 29 differences between them of over 0.2 eV (0.87 on average) were 58% off, and 86% had the right sign. So rev-vdW-DF2 missed our pass mark (0.2 eV and 25%, with differences under 50% off and 85% right in sign). RPBE met it. Trends between faces are barely tested. No measured case had a halogen, a precursor or a large ligand, or was on Mo or a silicide.", "That check is of clean faces. Among spectators only two values were checked, water's binding among O on Ru and CO's barrier to burning among O on Rh (with 0.44 of a layer, against the measured 0.5), and the mean absolute error was 0.18 eV (20% of the mean size) in rev-vdW-DF2, 0.33 (37%) in r²SCAN+rVV10, 0.18 (21%) in optB88-vdW and 0.27 (30%) in RPBE. These are too few for a pass.", "A lower arrangement may exist. A fragment that is no step's reactant has seldom had such a start.", "Of 161 random states and tops on covered faces, a search twice as long from another seed found one lower by over 0.1 eV for 29 (18%), by 1.12 eV at most, and only a higher one for 25. It found one for 1 of the 2 that had none.", "In 14 random cases with no spin in the narrower cells, VASP's r²SCAN+rVV10 gave the saddles' heights over their two ends within 0.008 eV of this program's on average (1.0% of their mean size), and 0.04 eV at worst."], "outcome": "On the lowest proposed path DFT found no saddle, and its start relaxed straight to the products. The top is no stationary point: DFT relaxed it with its reacting coordinates held where PET-MAD's path was highest, and with springs on any other bond within the adsorbate that was about to part.", "reaction_energy_eV": {"covered": {"rev-vdW-DF2": -3.8, "r²SCAN+rVV10": -4.15, "optB88-vdW": -4.0, "RPBE": -3.46, "range": "0.69 eV, 18% of their mean size (0.35 eV without RPBE)", "signs": "agree"}}, "in_rev-vdW-DF2": {"apart": {"O2*": "O to 1 Ru (×2)", "O*": "O to 3 Ru"}, "along_the_path": {"top": {"eV_against_the_top_on_the_structures_mesh": 0.0, "parting_O1–O2_Å": 1.64, "bonded": "O to 1 Ru; O to 2 Ru"}, "after": {"eV_against_the_top_on_the_structures_mesh": -2.98, "parting_O1–O2_Å": 4.71, "bonded": "O to 3 Ru (×2)"}}, "at_the_top": {"bonds_to_the_slab_Å": {"O1–Ru(s)": [1.88], "O2–Ru(s)": [2.05, 2.06]}, "bader_charge_e": -1.09, "bader_charges_e": {"O1": -0.52, "O2": -0.57}, "work_function_eV": {"the_layer_alone": 3.68, "with_it": 3.79}, "wavenumbers_cm-1": "495i 76 221 241 438 538", "to_the_nearest_spectators_Å": ["O1–H(l) 2.82", "O1–H(l) 3.23"], "structure_Å": "O1 0.00 0.00 1.37; O2 0.04 -1.62 1.12; Ru(s) 0.03 0.67 -0.39; Ru(s) -1.32 -1.77 -0.42; Ru(s) 1.35 -1.79 -0.44; H(l) 2.79 0.33 1.43; H(l) -1.91 2.51 2.05"}}, "notes": ["On the clean face's lowest proposed path DFT found no saddle, as it only falls towards the products, so there is no top to compare.", "Some of the clean face's values are from a cell of another width.", "Where a top lies below the reactants or the products, the barrier is only the rise to the higher of those."], "doubts": ["The barrier to getting through the layer from the gas has no estimate here, and may be what limits this step.", "Some of these results are doubtful; see the notes after them."], "notes_on_the_results": {"doubts": ["In rev-vdW-DF2 3 of 4 starts of O2* didn't stay as they were. The lowest of those became 2 O*, 3.30 eV below the given state, which may be short-lived.", "On PET-MAD 6 of 56 starts of O2* broke up, so it may split where it reaches the slab, as most of those starts put it in a ready hole in the layer. Its state is only the lowest that stayed whole."]}, "run_times": ["a search for a fragment's layers with the learned potential PET-MAD (260 atoms): 7,534 s on 16 vCPUs (AMD EPYC).", "anneals by molecular dynamics, and relaxations with a learned potential, and not DFT (140 atoms): 61 s on one shared H100.", "relaxations with a learned potential, and not DFT (140 atoms): 1 s on one shared H100.", "rev-vdW-DF2 relaxation of a slab in our DFT code, 5 runs (140 atoms): 156 to 499 s each on 16 vCPUs (AMD EPYC).", "rev-vdW-DF2 single point on a slab in our DFT code, with a search for lower electronic states, 3 runs (140 to 142 atoms): 154 to 1,228 s each on 16 vCPUs (AMD EPYC, Intel Xeon).", "a search for a fragment's poses with the learned potential PET-MAD (102 atoms): 189 s on 16 vCPUs (AMD EPYC).", "a search for a step's saddles with the learned potential PET-MAD, 2 runs (102 to 142 atoms): 743 to 3,288 s each on 16 vCPUs (AMD EPYC, Intel Xeon).", "a search for a fragment's poses among spectators with the learned potential PET-MAD (142 atoms): 570 s on 16 vCPUs (Intel Xeon).", "rev-vdW-DF2 search for a saddle and its ends in our DFT code, with the learned potential PET-MAD choosing the steps (142 atoms): 2,673 s on 16 vCPUs (AMD EPYC).", "r²SCAN+rVV10 single point on a slab in our DFT code, with a search for lower electronic states, 2 runs (140 to 142 atoms): 431 to 619 s each on 16 vCPUs (AMD EPYC).", "optB88-vdW single point on a slab in our DFT code, with a search for lower electronic states, 2 runs (140 to 142 atoms): 123 to 165 s each on 16 vCPUs (AMD EPYC).", "RPBE single point on a slab in our DFT code, with a search for lower electronic states, 2 runs (140 to 142 atoms): 95 to 106 s each on 16 vCPUs (AMD EPYC).", "rev-vdW-DF2 force constants of an adsorbate by finite differences in our DFT code (142 atoms): 814 s on 16 vCPUs (Intel Xeon)."]}